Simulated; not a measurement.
{"formula": "Hf4AlSnN2", "space_group": "P-6m2", "property": "Mössbauer parameters", "of": {"nucleus": "119Sn"}, "method": {"name": "r²SCAN", "program": "dft", "known_error": "In our tests its isomer shifts missed 27 measured ones by 0.12 mm/s on average, and its splittings were typically a quarter off, and too large for tin(II)."}, "notes": ["The parameters are for atoms at rest. Velocities are for the γ ray of 23.87 keV. The splitting has the sign of eQVzz, for the excited level's tabulated quadrupole moment Q of −132 mb (Stone, IAEA, INDC(NDS)-0833, 2021).", "The isomer shift is against CaSnO₃ or SnO₂, from the density at the nucleus by a straight line that is fitted to the measured shifts of 27 sites. How well it ranks similar crystals hasn't been tested.", "Spin–orbit coupling is left out, which can move the gradients at and beside Hf and Sn. In our tests it moved some heavy elements' by next to nothing, and Bi's in Bi₂Se₃ by over half."], "values": {"sites": {"Sn": {"isomer_shift_mm_per_s": 1.9, "quadrupole_splitting_mm_per_s": 1.99, "Vzz_1e21_V_per_m2": -24.0, "asymmetry": 0, "Vzz_axis": "along c"}}}, "structure": {"cell": {"a": 3.212, "c": 14.4}, "sites": [["Hf", "2g", 0, 0, 0.3346], ["Hf", "2h", "1/3", "2/3", 0.1579], ["Al", "1a", 0, 0, 0], ["Sn", "1d", "1/3", "2/3", 0.5], ["N", "2i", "2/3", "1/3", 0.2453]], "relaxed_in": "r²SCAN", "starting_structure": "a calculated one from the Open Quantum Materials Database"}, "ground_state": {"method": "r²SCAN", "program": "dft", "energy_above_hull_meV_per_atom": 69, "magnetic_order": "none"}, "notes_on_the_results": {"notes": ["By Löwdin's projections, Sn's valence shell holds 1.33 s and 2.82 p electrons, of which the p orbital along the axis of Vzz holds 1.16 electrons, and the two across it 0.83 each on average. These counts move charge from anions to cations, so they compare only between sites with like neighbours, and to about 0.03 electron. In our tests such counts followed large changes of a gradient, but not always those of about 10%. In a few test crystals an s electron was worth about +3.6 mm/s of shift, and a p electron −0.4."]}, "run_times": {"this_property": ["r²SCAN single point with electric field gradients (8 atoms, 3,750 k-points): 29 s on 16 vCPUs (AMD EPYC).", "r²SCAN single point with electric field gradients (8 atoms, 2,000 k-points): 55 s on 4 vCPUs (AMD EPYC).", "r²SCAN single point (8 atoms, 900 k-points): 40 s on 4 vCPUs (AMD EPYC).", "Together these used 14 vCPU-minutes."]}}